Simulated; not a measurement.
{"formula": "NaTlTcBr6", "space_group": "P-31c", "property": "electric field gradients and quadrupole couplings", "method": {"name": "r²SCAN+rVV10", "program": "dft", "known_error": "In our tests on 74 crystals, none a known magnet or with a U, 83 quadrupole couplings lay typically 10% from the measured ones, but small ones can be far off, and in four salts with nearly degenerate d orbitals Fe's Mössbauer splittings were mostly 1.6 to 3 times too large."}, "notes": ["The gradients are for atoms at rest. Vzz is the tensor's principal value of largest size. A coupling is the size of eQVzz/h, for the isotope's tabulated quadrupole moment Q (Stone, IAEA, INDC(NDS)-0833, 2021).", "Spin–orbit coupling is left out, which can move the gradients at and beside Tl. In our tests it moved some heavy elements' by next to nothing, and Bi's in Bi₂Se₃ by over half.", "We haven't compared a gradient at Tl with measurement, so the known error doesn't cover it.", "The gradients are those of the magnetic state, whose order, uneven filling of the orbitals or slight distortion can give a site a gradient or an asymmetry that the structure's symmetry forbids. Where it makes a site's atoms differ, the largest is given. An NQR line leaves out the hyperfine field of that order, which would split it.", "The remaining notes are on the crystal's structure and ground state.", "Without a U, the gap in r²SCAN+rVV10 of a compound with moments on an open d shell can be several times too narrow.", "r²SCAN+rVV10 can choose the wrong magnetic order, or give one to a crystal that really has none."], "values": {"sites": {"Na": {"Vzz_1e21_V_per_m2": 0.3, "asymmetry": 0.04, "isotope": "23Na", "quadrupole_coupling_size_MHz": 0.757, "highest_NQR_line_MHz": 0.379}, "Tl": {"Vzz_1e21_V_per_m2": -0.27, "asymmetry": 0.3}, "Tc": {"Vzz_1e21_V_per_m2": -0.088, "asymmetry": 0.32, "isotope": "99Tc", "quadrupole_coupling_size_MHz": 0.274, "highest_NQR_line_MHz": 0.045}, "Br": {"Vzz_1e21_V_per_m2": 33.5, "asymmetry": 0.2, "Vzz_axis": "towards a neighbouring Tc", "isotope": "79Br", "quadrupole_coupling_size_MHz": 250, "highest_NQR_line_MHz": 126}}}, "structure": {"cell": {"a": 7.195, "c": 12.987}, "sites": [["Na", "2c", "1/3", "2/3", 0.25], ["Tl", "2b", 0, 0, 0], ["Tc", "2d", "2/3", "1/3", 0.25], ["Br", "12i", 0.041, 0.391, 0.6363]], "relaxed_in": "r²SCAN+rVV10", "starting_structure": "a calculated one from the Alexandria database"}, "ground_state": {"method": "r²SCAN+rVV10", "program": "dft", "energy_above_hull_meV_per_atom": 51, "magnetic_order": "antiferromagnetic"}, "notes_on_the_results": {"notes": ["By Löwdin's projections, Br's p orbital along the axis of Vzz holds 1.59 electrons, and the two across it 1.89 each on average. These counts move charge from anions to cations, so they compare only between sites with like neighbours, and to about 0.03 electron. In our tests such counts followed large changes of a gradient, but not always those of about 10%."]}, "run_times": {"this_property": ["r²SCAN+rVV10 single point with electric field gradients (36 atoms, 54 k-points, spin-polarised): 2.2 min on 16 vCPUs (Intel Xeon).", "r²SCAN+rVV10 single point (36 atoms, 54 k-points, spin-polarised): 2.4 min on 16 vCPUs (Intel Xeon).", "Together these used 74 vCPU-minutes."]}}